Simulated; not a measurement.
{"formula": "BaGa2Sn2", "space_group": "I4/mmm", "property": "optical response and colour of a metal", "method": {"name": "r²SCAN", "program": "dft", "known_error": "In our tests on 21 metals, its reflectance near 633 nm missed the measured one by 4 percentage points in the median, but by 19 to 28 in copper, TiN and AuAl₂, and in an earlier test by 38 in VN."}, "notes": ["The spectrum is that of independent particles, without local fields or spin–orbit coupling. The free electrons' damping isn't calculated, but taken as 0.1 eV. The transitions between bands are smeared by 0.1 eV, and their lifetimes, which would smooth peaks and dips, are left out.", "A reflectance is a flat surface's at normal incidence, and the colour is that of its mirror reflection in daylight. They and ε are means over polarisations. The film is free-standing and has that mean ε, and the sunlight is AM1.5G. The sphere is far smaller than the wavelength, and a value for a range is a mean over photon energy. The dip is the lowest clear local minimum from 390 to 750 nm, and its place is only rough.", "The lowest plasmon is taken as the first energy at which ε₁ rises through zero with an ε₂ under 2, or under 5 if that zero is sharp. The strongest peak of energy loss can lie far higher. Over 8 eV ε₁ often grazes zero, so the plasmon can be many eV wide, and another zero could have counted. Its energy hasn't been tested against measurement.", "The remaining notes are on the crystal's structure and ground state.", "r²SCAN puts grey tin, the reference for Sn, about 0.1 eV per atom too far below white tin, the metal (against the real difference in Mehl et al., arXiv:2010.07168). So a metal's formation energy can be about 0.1 eV too high for each Sn atom, as our fit to measured intermetallics also finds, with a wide scatter. That changes its energy above the hull only where elemental Sn is a competing phase."], "values": {"unscreened_plasma_energy_of_free_electrons_eV": 5.46, "least_unscreened_plasma_energy_over_polarisations_eV": 2.58, "polarisation_of_plasmon_and_onset": "across c", "lowest_plasmon_eV": 11.44, "interband_onset_eV": null, "reflectance_percent": {"450 nm": 66, "550 nm": 61, "633 nm": 54, "650 nm": 54}, "permittivity_at_633_nm": {"ε1": 7.8, "ε2": 21}, "dip_in_reflectance": {"wavelength_nm": 660, "reflectance_percent": 54}, "interband_ε2": {"0.5 eV": 15, "0.75 eV": 32, "1 eV": 22, "1.25 eV": 18, "1.5 eV": 23, "2 eV": 22, "3 eV": 15, "5 eV": 5.0}, "colour_CIELAB": {"L*": 82, "a*": -4, "b*": -5, "C*": 6}, "sunlight_absorbed_by_an_opaque_piece_percent": 38, "daylight_through_a_10_nm_film_percent": 15, "width_of_hyperbolic_range_eV": 0.18, "absorption_of_a_small_sphere_in_water_um2_per_um3": {"400 to 700 nm": 11, "700 to 1350 nm": 4.7}, "mean_interband_ε2_from_800_to_2500_nm": 23}, "structure": {"cell": {"a": 5.116, "c": 10.574}, "sites": [["Ba", "2a", 0, 0, 0], ["Ga", "4d", 0, 0.5, 0.25], ["Sn", "4e", 0, 0, 0.3625]], "relaxed_in": "r²SCAN", "starting_structure": "a calculated one from the Alexandria database"}, "ground_state": {"method": "r²SCAN", "program": "dft", "energy_above_hull_meV_per_atom": 52, "magnetic_order": "none"}, "notes_on_the_results": {"notes": ["The free electrons' plasma energy is 5.46 eV (6.4 across c and 2.6 along c). The plasmon is given for light polarised across c, where the crystal conducts best. That polarisation's ε₁ first rises through zero at 2.04 eV, but with an ε₂ of 23 that is too damped to count as a plasmon. The lowest zero that is sharp, or has little loss, is the plasmon at 11.44 eV.", "Up to 8 eV, the mean ε₂ of the transitions between bands has local peaks of 32 at 0.8 eV, 23 at 1.5 eV and 31 at 2.3 eV. For light polarised across c, the ε₂ of the transitions between bands is already over 1 at 0.3 eV, the lowest energy that is looked at, so no onset is given. A clear window, in which it stays under 1 just above the plasmon, is looked for only where the plasmon lies under 5 eV.", "At 633 nm, by axis, ε is −1.0 + 21i across c and 25 + 19i along c. Depending on the polarisation, it reflects 56% across c and 51% along c, a contrast of 5 points.", "The absorption of a small sphere of it in water has no strong, clear peak between 0.5 and 5 eV, but rises to 91 μm² per μm³ by 5 eV. The sphere's plasmon needs ε₁ near −3.5 and a small ε₂.", "From 0.53 eV to 0.71 eV the crystal is hyperbolic: ε₁ is negative for one polarisation and positive for another, and in both larger in size than ε₂. The loss matters least at 0.57 eV, where ε is −84 + 50i across c and 15 + 9.3i along c. Its lower end is set by the positive ε₁, and just beyond it ε is 8.4 + 8.4i along c. Its upper end is set by the positive ε₁, and just beyond it ε is 21 + 22i along c.", "The remaining notes are on the crystal's structure and ground state.", "Another structure of this formula, one from Alexandria in space group I4/mmm too but with its atoms arranged differently, lies 18 meV per atom below the crystal."]}, "run_times": {"this_property": ["r²SCAN single point with independent-particle optics (5 atoms, 432 k-points, 78 bands, k·p interpolation between the k-points): 54 s on 4 vCPUs (Intel Xeon)."]}}